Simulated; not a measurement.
{"formula": "HfZr2In", "space_group": "P4/mmm", "property": "optical response and colour of a metal", "method": {"name": "r²SCAN", "program": "dft", "known_error": "In our tests on 21 metals, its reflectance near 633 nm missed the measured one by 4 percentage points in the median, but by 19 to 28 in copper, TiN and AuAl₂, and in an earlier test by 38 in VN."}, "notes": ["The spectrum is that of independent particles, without local fields or spin–orbit coupling. The free electrons' damping isn't calculated, but taken as 0.1 eV. The transitions between bands are smeared by 0.1 eV, and their lifetimes, which would smooth peaks and dips, are left out.", "A reflectance is a flat surface's at normal incidence, and the colour is that of its mirror reflection in daylight. They and ε are means over polarisations. The film is free-standing and has that mean ε, and the sunlight is AM1.5G. The sphere is far smaller than the wavelength, and a value for a range is a mean over photon energy.", "The lowest plasmon is taken as the first energy at which ε₁ rises through zero with an ε₂ under 2, or under 5 if that zero is sharp. The strongest peak of energy loss can lie far higher. Over 8 eV ε₁ often grazes zero, so the plasmon can be many eV wide, and another zero could have counted. Its energy hasn't been tested against measurement."], "values": {"unscreened_plasma_energy_of_free_electrons_eV": 3.77, "least_unscreened_plasma_energy_over_polarisations_eV": 3.65, "polarisation_of_plasmon_and_onset": "none, as they are those of the mean ε", "lowest_plasmon_eV": 16.06, "interband_onset_eV": null, "reflectance_percent": {"450 nm": 54, "550 nm": 55, "633 nm": 59, "650 nm": 59}, "permittivity_at_633_nm": {"ε1": -4.4, "ε2": 22}, "interband_ε2": {"0.5 eV": 59, "0.75 eV": 62, "1 eV": 54, "1.25 eV": 39, "1.5 eV": 30, "2 eV": 22, "3 eV": 14, "5 eV": 6.3}, "plasmonic_quality_−ε1/ε2_at_633_nm": 0.2, "colour_CIELAB": {"L*": 80, "a*": 2, "b*": 3, "C*": 4}, "sunlight_absorbed_by_an_opaque_piece_percent": 38, "daylight_through_a_10_nm_film_percent": 23, "width_of_hyperbolic_range_eV": 0.0, "absorption_of_a_small_sphere_in_water_um2_per_um3": {"400 to 700 nm": 15, "700 to 1350 nm": 4.3}, "mean_interband_ε2_from_800_to_2500_nm": 49}, "structure": {"cell": {"a": 4.455, "c": 4.436}, "sites": [["Hf", "1a", 0, 0, 0], ["Zr", "2e", 0, 0.5, 0.5], ["In", "1c", 0.5, 0.5, 0]], "relaxed_in": "r²SCAN", "starting_structure": "a calculated one from the Open Quantum Materials Database"}, "ground_state": {"method": "r²SCAN", "program": "dft", "energy_above_hull_meV_per_atom": 6, "magnetic_order": "none"}, "notes_on_the_results": {"notes": ["The free electrons' plasma energy is 3.77 eV (3.8 across c and 3.7 along c). The mean ε₁ first rises through zero at 0.52 eV, but with an ε₂ of 69 that is too damped to count as a plasmon. The lowest zero that is sharp, or has little loss, is the plasmon at 16.06 eV.", "Up to 8 eV, the mean ε₂ of the transitions between bands has local peaks of 13 at 4.1 eV and 11 at 7.0 eV. It is already over 1 at 0.3 eV, the lowest energy that is looked at, so no onset is given. A clear window, in which it stays under 1 just above the plasmon, is looked for only where the plasmon lies under 5 eV.", "The absorption of a small sphere of it in water has no strong, clear peak between 0.5 and 5 eV, but rises to 83 μm² per μm³ by 5 eV. The sphere's plasmon needs ε₁ near −3.5 and a small ε₂.", "From 6.46 eV to 6.89 eV, ε₁ is negative for one polarisation and positive for another, and that is the widest of several such stretches. But to count as hyperbolic it has to be larger in size than ε₂ in both, and no such range is 0.05 eV wide. Within that stretch it comes nearest at 6.75 eV, where ε is 0.79 + 8.8i across c and −0.87 + 9.1i along c."]}, "run_times": {"this_property": ["r²SCAN single point with independent-particle optics (4 atoms, 686 k-points, 73 bands, k·p interpolation between the k-points): 43 s on 4 vCPUs (AMD EPYC)."]}}